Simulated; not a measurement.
{"formula": "C13H8Cu2N3O4", "space_group": "Cc", "property": "surface energy and band edges", "of": {"face": "(0 2 1)", "terminations": ["H, with N at 0.19 Å, H at 0.55 Å, C (out of C2O) at 0.66 Å, C at 0.98 Å, H at 1.35 Å, C4H (out of CuC6HN2) at 2.16 Å and C at 2.77 Å beneath it as cut", "CuC2N2 (out of CuC6HN2), with Cu at 0.29 Å, CO (out of C2O) at 1.34 Å and HO2 at 2.27 Å beneath it as cut"]}, "method": {"name": "r²SCAN+rVV10 on a slab", "program": "dft"}, "notes": ["The cut isn't flat, but goes round some atoms.", "The cut breaks 1.3 Cu–N (2.00 Å) and 1.3 C–C (1.50 Å) bonds per nm², for the two new faces together.", "The slab's two sides differ, so its energy and stress are their means, and any pair of numbers is in the order of the terminations.", "The slab is bare and stoichiometric. A learned potential (PET-OMat) chose its cut.", "The remaining notes are on the crystal's structure and ground state.", "r²SCAN binds monovalent Cu in oxides too weakly against divalent Cu and the metal, by about 0.1 eV for each Cu atom in our test against measurement. So it makes Cu₂O unstable against CuO and Cu, though the real one is stable.", "Without a U, the gap in r²SCAN+rVV10 of a compound with moments on an open d shell can be several times too narrow.", "r²SCAN+rVV10 can choose the wrong magnetic order, or give one to a crystal that really has none."], "caution": "Some of these results are doubtful; see the notes after them.", "values": {"mean_surface_energy_J_per_m2": null, "ionisation_energy_eV": null, "electron_affinity_eV": null}, "structure": {"cell": {"a": 4.783, "b": 25.173, "c": 10.656, "beta": 95.97}, "sites": [["Cu", "4a", 0, 0.1131, 0], ["Cu", "4a", 0.0248, 0.131, 0.535], ["C", "4a", 0.046, 0.1895, 0.2112], ["C", "4a", 0.1079, 0.4353, 0.3077], ["C", "4a", 0.1103, 0.4763, 0.7248], ["C", "4a", 0.1331, 0.236, 0.2731], ["C", "4a", 0.1423, 0.3716, 0.0112], ["C", "4a", 0.3355, 0.2675, 0.225], ["C", "4a", 0.351, 0.2034, 0.0601], ["C", "4a", 0.3547, 0.4671, 0.8041], ["C", "4a", 0.4343, 0.3188, 0.2868], ["C", "4a", 0.4485, 0.2501, 0.1169], ["C", "4a", 0.4621, 0.4929, 0.3837], ["C", "4a", 0.4847, 0.026, 0.7279], ["C", "4a", 0.4878, 0.067, 0.1388], ["O", "4a", 0.1093, 0.1536, 0.7368], ["O", "4a", 0.1387, 0.3951, 0.6139], ["O", "4a", 0.2301, 0.0606, 0.0981], ["O", "4a", 0.3297, 0.33, 0.3887], ["N", "4a", 0.1516, 0.174, 0.106], ["N", "4a", 0.3432, 0.4446, 0.3847], ["N", "4a", 0.3976, 0.1276, 0.507], ["H", "4a", 0.016, 0.3961, 0.3109], ["H", "4a", 0.0405, 0.2477, 0.3571], ["H", "4a", 0.1146, 0.2276, 0.579], ["H", "4a", 0.1486, 0.0012, 0.9486], ["H", "4a", 0.2931, 0.035, 0.6684], ["H", "4a", 0.437, 0.1881, 0.9773], ["H", "4a", 0.3853, 0.3357, 0.744], ["H", "4a", 0.4602, 0.4291, 0.8044]], "relaxed_in": "r²SCAN+rVV10", "starting_structure": "a measured one from the Crystallography Open Database", "slab": {"atoms": 180, "thickness_A": 24.3, "surface_cell": {"a": 4.78, "b": 16.5, "gamma": 85.5}}}, "ground_state": {"method": "r²SCAN+rVV10", "program": "dft", "energy_above_hull_meV_per_atom": 252, "magnetic_order": "antiferromagnetic", "kind_of_order_is_decided_in_this_method": false}, "notes_on_the_results": {"notes": ["Those differ slightly, which adds to the error of any difference between the runs, and can by itself fail a check.", "As cut, the slab has an electric field inside, from a polar cut or from charge that passes between its sides, and it wasn't relaxed. Another termination of this face needn't have one. Such a field tilts a slab's levels, and makes its energy depend on its thickness. So its figures are unreliable, and none is given as a value.", "The remaining notes are on the crystal's structure and ground state.", "The magnetic order is undecided, since the lowest states are too close to rank with confidence."], "on_the_method": {"known_error": "None applies, since it gives no value."}}, "run_times": {"this_property": ["The learned potential PET-OMat, first guess at the structure, which DFT may not use (60 atoms): 29 s on 4 vCPUs (AMD EPYC).", "The learned potential PET-OMat, screening and relaxations of candidate slabs, 10 runs: from 10 s (at most 96 atoms) to 23 min (at most 200 atoms, 9 faces) on 16 vCPUs, summing to 61 min.", "r²SCAN+rVV10 single point, 21 runs (spin-polarised): from 41 s (60 atoms, 20 k-points) to 30 min (120 atoms, 60 k-points, cell with vacuum) on 16 vCPUs (Intel Xeon), summing to 3.8 h.", "r²SCAN+rVV10 single point, 3 runs (300 atoms, spin-polarised, cell with vacuum): from 24 min (25 k-points) to 44 min (24 k-points) on 32 vCPUs (Intel Xeon), summing to 92 min.", "r²SCAN+rVV10 single point, 2 runs (spin-polarised, cell with vacuum): 63 min (180 atoms, 48 k-points) and 5.6 h (300 atoms, 25 k-points) on 32 vCPUs (Intel Xeon).", "r²SCAN+rVV10 single point, with its SCF unconverged, 2 runs (300 atoms, 4 k-points, spin-polarised, cell with vacuum): 60 min to 2.8 h each on 32 vCPUs (Intel Xeon).", "r²SCAN+rVV10 single point, out of memory (300 atoms, 4 k-points, spin-polarised, cell with vacuum): 2 s on 32 vCPUs (Intel Xeon).", "r²SCAN+rVV10 single point with band energies (60 atoms, 15 k-points, bands at 1 k-point, spin-polarised): 43 s on 16 vCPUs (Intel Xeon).", "HSE06 single point with band energies (60 atoms, 15 k-points, bands at 1 k-point, spin-polarised): 2.0 min on 32 vCPUs (Intel Xeon).", "Together these used 462 vCPU-hours.", "These runs were for 9 cuts of its faces together."]}}